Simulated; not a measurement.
{"material": "amorphous SiO₂/largely crystalline HfO₂ with an oxide layer of 50% Rb and 50% Sr, at 10.9×10¹⁴ cations/cm²", "family": "thinner and thicker dipole layers between amorphous silica and largely crystalline hafnia", "design": {"dopant": "Rb", "codopant": "Sr", "share": 50, "cations": 12}, "added_cations_1e14_per_cm2": {"Rb": 5.44, "Sr": 5.44}, "method": "Learned potentials made this structure. NEP89 quenched the two films, and PET-MAD relaxed them, and then, with every mass set to 25 u, melted the middle of the stack at 5000 K, held it at 3200 K for 4.5 ps, cooled it to 1400 K in 9 ps and then to 100 K, and relaxed it. r²SCAN at 500 eV (PAW, Γ point, dipole correction) then relaxed it for up to 12 steps, towards 0.12 eV/Å. Atoms tagged 0 stayed where the potentials put them, and those tagged 2 moved as one body. The undoped stacks' and crystalline oxides' values were calculated beforehand in the DFT code, with the same PAW files. A threshold shift is the vacuum step of a blank, which is the same stack with a layer of HfO₂, less this stack's. The blank's layer has as many cations as this one. What HSE06 adds to the blank is taken from a blank with eight. No cell was tested for whether bonds still join the silica to the hafnia.", "check_against_measurements": "At this dose the method failed its check. With La, Al and Y, mean shifts from the blank were 0.37 V off, where predicting no shift gives 0.29, though the three came out in the measured order. From the stack with no layer, which wasn't the check's zero, they were 0.20 V off. The measured values were interpolated or scaled from other doses, and the other elements and quantities are unchecked at this one. No measured shift was compared for Rb. Measured with Sr alone, in other stacks: the most negative of five caps of unknown dose (Kirsch et al., Applied Physics Letters, 2008), whose shifts were 0.25 to 0.6 V in size (Sivasubramani et al., VLSI Symposium 2007).", "limits": "There is no silicon channel, gate metal or fixed charge, and the layer was put at the interface by hand. The potentials have no explicit long-range electrostatics. PET-MAD's energies favour large dipoles more than r²SCAN's do, so it probably exaggerates differences between layers. The slab's free faces can set its gap. The melt's height is fixed by an assumed volume for each oxide, which the added thickness mostly repeats.", "note": "This is one small glass. Its step scatters from glass to glass by 0.6 to 1.2 V, depending on the layer, so only the mean of many is a prediction. A state's shares are as the DFT code divides it among the atoms, and another division would give other shares.", "zero_of_the_shifts": "The blank only adds HfO₂ to HfO₂, which should shift nothing, yet its vacuum step lies 0.41 ± 0.05 V from that of the stack with no layer, for an unknown cause. So the zero of these shifts is unsure by about that much, and those from the blank were mostly more negative than the measured ones.", "threshold_shift_of_all_cells_V": {"mean": -2.36, "standard_error": 0.113, "cells": 120, "mean_from_the_stack_with_no_layer": -1.944}, "r2SCAN": {"vacuum_step_hafnia_less_silica_eV": 1.329, "slab_gap_eV": 2.125, "highest_filled_state_shares": {"O": 0.9, "Si": 0.0, "Hf": 0.0, "Sr": 0.06, "Rb": 0.04}, "lowest_empty_state_shares": {"O": 0.6, "Si": 0.39, "Hf": 0.0, "Sr": 0.0, "Rb": 0.01}, "threshold_shift_V": -2.34, "largest_force_left_eV_per_angstrom": 0.092, "dopants": {"Rb": {"effective_coordination_number": 4.95, "oxygen_bond_angstrom": 2.858, "share_of_its_oxygens_on_Si": 0.59, "share_of_its_oxygens_on_Hf": 0.41}, "Sr": {"effective_coordination_number": 4.79, "oxygen_bond_angstrom": 2.457, "share_of_its_oxygens_on_Si": 0.59, "share_of_its_oxygens_on_Hf": 0.41}}, "Si_O_Si_bridges": 42, "oxygens_on_one_Si": 12, "O_O_bonds": 0}, "structure_from_the_learned_potentials": {"cell_angstrom": [10.5, 10.5, 31.0], "elements": "O O Si O O O O O O Si Si O Si Si Si O O O Si O O O Si O O O Si Si O O Si O O O Si O Si O O Si O O O O O Si O Si O Si Si O O Si Si Si O O O O O Si O O O O Si Si O O O O Hf O O Hf Hf O O Hf O O O Hf O O O O O O O O O Hf O O O Hf Hf O O Hf O Hf O O Hf O Hf O Hf O O O Hf O Hf Hf O O O O O Hf Hf O Hf Hf Hf Hf O O O O O O Hf O O O O Hf O O O Sr Sr O Sr O O Rb Rb Sr Rb O Rb Rb O O Sr O Sr O Rb", "tags": "011110111000001011111011111000010110111000100010011000110110111011010101211221211111222112112222112221111222212121111222221121121111112211222222111111111111111111111", "positions_angstrom": [[4.499, 5.243, 8.258], [10.346, 2.897, 10.206], [3.108, 2.646, 10.807], [4.955, 6.99, 13.209], [3.676, 9.003, 12.122], [5.368, 9.921, 8.088], [1.69, 6.417, 14.963], [8.315, 8.174, 10.071], [0.046, 6.854, 10.038], [0.792, 3.009, 8.909], [7.914, 2.068, 6.634], [8.447, 5.785, 8.768], [2.76, 0.124, 5.894], [0.438, 2.083, 6.124], [8.952, 6.688, 10.032], [2.792, 8.955, 5.481], [1.483, 7.107, 12.322], [0.538, 8.748, 14.231], [0.828, 7.219, 13.901], [8.398, 5.917, 11.372], [1.498, 0.003, 11.637], [0.823, 3.657, 5.739], [4.763, 2.555, 15.908], [6.15, 1.103, 10.094], [8.08, 8.071, 12.75], [7.954, 10.407, 11.449], [0.428, 3.284, 11.751], [3.788, 9.513, 8.282], [1.086, 4.467, 8.19], [6.609, 2.054, 5.629], [2.963, 7.455, 6.311], [4.191, 3.943, 10.637], [4.731, 3.863, 6.004], [3.774, 1.24, 11.228], [3.91, 5.416, 9.82], [4.02, 1.155, 5.476], [1.131, 6.186, 11.063], [9.854, 6.396, 13.721], [6.006, 8.596, 11.195], [8.201, 5.135, 7.311], [9.337, 1.757, 5.881], [6.716, 5.608, 6.742], [10.159, 2.601, 12.938], [8.079, 3.522, 7.338], [2.84, 0.066, 7.513], [6.01, 0.874, 8.504], [2.361, 5.759, 10.082], [5.057, 2.26, 6.162], [9.622, 5.495, 6.54], [6.717, 1.061, 11.67], [7.563, 8.819, 11.369], [3.342, 8.028, 7.788], [1.396, 0.926, 5.434], [5.08, 5.308, 6.729], [4.746, 7.787, 11.848], [8.447, 6.442, 12.952], [7.493, 1.018, 7.825], [2.303, 2.631, 9.432], [2.058, 3.054, 11.975], [1.676, 6.366, 6.328], [4.674, 6.564, 10.664], [6.539, 0.44, 14.419], [0.384, 4.892, 11.674], [4.261, 6.503, 5.931], [3.347, 9.603, 9.79], [7.404, 5.59, 13.825], [0.707, 5.04, 6.678], [2.979, 10.226, 11.237], [0.707, 1.94, 7.706], [5.9, 0.332, 12.882], [5.08, 1.998, 7.775], [5.99, 1.932, 14.989], [9.085, 4.704, 24.027], [5.609, 0.031, 21.808], [7.768, 5.171, 19.815], [3.834, 2.117, 25.133], [7.334, 2.118, 25.135], [3.578, 1.462, 16.208], [5.583, 6.066, 25.508], [1.956, 8.87, 20.237], [2.063, 10.116, 21.921], [5.596, 5.055, 21.858], [0.304, 4.94, 19.86], [9.147, 8.889, 20.276], [0.33, 8.84, 23.751], [9.086, 3.261, 25.557], [3.833, 8.839, 23.748], [0.174, 2.453, 19.882], [9.096, 2.159, 21.818], [3.838, 6.118, 23.549], [8.912, 3.006, 16.782], [7.556, 7.839, 19.603], [7.328, 8.838, 23.75], [9.078, 9.952, 24.034], [7.332, 6.119, 23.549], [9.079, 0.818, 25.507], [2.0, 4.92, 21.92], [0.344, 6.277, 21.423], [5.581, 9.956, 24.037], [7.338, 3.589, 23.741], [2.083, 3.259, 25.551], [0.332, 1.087, 21.412], [4.603, 2.098, 20.126], [3.99, 1.307, 18.326], [0.312, 7.682, 19.761], [0.334, 6.12, 23.548], [5.586, 4.706, 24.026], [5.582, 0.821, 25.514], [0.33, 7.363, 25.137], [9.08, 7.426, 21.696], [3.832, 7.364, 25.137], [7.401, 2.492, 19.962], [9.078, 8.507, 25.562], [9.159, 4.902, 21.947], [9.059, 3.634, 20.38], [2.089, 7.436, 21.658], [7.302, 6.381, 21.329], [0.332, 2.116, 25.131], [2.081, 6.064, 25.504], [3.836, 3.588, 23.739], [2.082, 0.817, 25.504], [0.33, 0.869, 23.548], [5.407, 2.662, 17.431], [7.453, 0.953, 21.299], [7.328, 7.363, 25.138], [5.537, 7.418, 20.999], [1.95, 3.679, 20.119], [2.081, 9.951, 24.032], [5.572, 8.368, 19.038], [3.842, 6.296, 21.363], [3.487, 5.073, 19.844], [9.076, 10.138, 21.92], [2.558, 2.795, 18.436], [7.951, 10.437, 19.66], [3.84, 0.869, 23.55], [2.082, 8.507, 25.56], [3.754, 0.88, 21.425], [2.131, 2.184, 21.517], [7.329, 0.869, 23.551], [0.334, 3.589, 23.737], [5.579, 8.51, 25.566], [2.086, 4.703, 24.026], [9.082, 6.066, 25.506], [5.584, 3.263, 25.552], [7.027, 2.543, 12.151], [6.216, 7.475, 15.228], [8.338, 3.115, 14.5], [5.346, 10.234, 18.303], [10.053, 10.484, 12.991], [5.608, 7.2, 17.519], [4.364, 3.941, 15.219], [3.051, 6.054, 17.279], [9.337, 5.865, 17.528], [5.282, 4.521, 13.097], [1.603, 3.711, 14.966], [3.012, 0.077, 19.634], [6.99, 3.81, 9.933], [3.157, 9.541, 14.804], [0.298, 10.19, 19.914], [5.981, 9.747, 15.29], [5.668, 4.13, 19.369], [3.56, 7.903, 19.5], [7.461, 1.295, 17.634], [8.132, 0.646, 14.455], [0.474, 1.265, 17.478]]}, "structure_after_r2SCAN": {"cell_angstrom": [10.5, 10.5, 31.0], "elements": "O O Si O O O O O O Si Si O Si Si Si O O O Si O O O Si O O O Si Si O O Si O O O Si O Si O O Si O O O O O Si O Si O Si Si O O Si Si Si O O O O O Si O O O O Si Si O O O O Hf O O Hf Hf O O Hf O O O Hf O O O O O O O O O Hf O O O Hf Hf O O Hf O Hf O O Hf O Hf O Hf O O O Hf O Hf Hf O O O O O Hf Hf O Hf Hf Hf Hf O O O O O O Hf O O O O Hf O O O Sr Sr O Sr O O Rb Rb Sr Rb O Rb Rb O O Sr O Sr O Rb", "tags": "011110111000001011111011111000010110111000100010011000110110111011010101211221211111222112112222112221111222212121111222221121121111112211222222111111111111111111111", "positions_angstrom": [[4.499, 5.243, 8.258], [10.358, 2.893, 10.209], [3.124, 2.654, 10.783], [5.043, 7.076, 13.202], [3.712, 9.05, 12.128], [5.368, 9.921, 8.088], [1.768, 6.443, 14.83], [8.33, 8.194, 10.005], [0.061, 6.864, 9.972], [0.792, 3.009, 8.909], [7.914, 2.068, 6.634], [8.447, 5.785, 8.768], [2.76, 0.124, 5.894], [0.438, 2.083, 6.124], [8.968, 6.713, 10.001], [2.792, 8.955, 5.481], [1.522, 7.161, 12.223], [0.614, 8.796, 14.158], [0.891, 7.268, 13.813], [8.427, 5.941, 11.337], [1.517, 0.054, 11.568], [0.823, 3.657, 5.739], [4.781, 2.618, 15.743], [6.158, 1.129, 10.075], [8.112, 8.11, 12.675], [7.993, 10.435, 11.368], [0.464, 3.31, 11.744], [3.788, 9.513, 8.282], [1.086, 4.467, 8.19], [6.609, 2.054, 5.629], [2.963, 7.455, 6.311], [4.202, 3.956, 10.606], [4.731, 3.863, 6.004], [3.805, 1.255, 11.19], [3.923, 5.432, 9.819], [4.02, 1.155, 5.476], [1.15, 6.211, 11.002], [9.908, 6.466, 13.638], [6.025, 8.626, 11.121], [8.201, 5.135, 7.311], [9.337, 1.757, 5.881], [6.716, 5.608, 6.742], [10.21, 2.628, 12.935], [8.079, 3.522, 7.338], [2.84, 0.066, 7.513], [6.01, 0.874, 8.504], [2.377, 5.787, 10.02], [5.057, 2.26, 6.162], [9.622, 5.495, 6.54], [6.771, 1.087, 11.634], [7.587, 8.854, 11.302], [3.342, 8.028, 7.788], [1.396, 0.926, 5.434], [5.08, 5.308, 6.729], [4.785, 7.844, 11.841], [8.491, 6.492, 12.906], [7.493, 1.018, 7.825], [2.313, 2.643, 9.409], [2.086, 3.072, 11.948], [1.676, 6.366, 6.328], [4.687, 6.562, 10.694], [6.594, 0.464, 14.357], [0.422, 4.914, 11.623], [4.261, 6.503, 5.931], [3.363, 9.596, 9.789], [7.462, 5.635, 13.778], [0.707, 5.04, 6.678], [3.007, 10.251, 11.23], [0.707, 1.94, 7.706], [5.943, 0.354, 12.82], [5.08, 1.998, 7.775], [6.051, 1.95, 14.916], [9.066, 4.894, 23.846], [5.581, 0.224, 21.613], [7.753, 5.346, 19.635], [3.815, 2.308, 24.951], [7.315, 2.309, 24.953], [3.588, 1.542, 16.036], [5.564, 6.257, 25.326], [1.928, 9.036, 20.061], [2.051, 10.295, 21.733], [5.582, 5.24, 21.667], [0.288, 5.102, 19.68], [9.126, 9.056, 20.11], [0.311, 9.031, 23.57], [9.067, 3.452, 25.375], [3.814, 9.03, 23.567], [0.149, 2.613, 19.71], [9.074, 2.345, 21.648], [3.818, 6.309, 23.368], [8.953, 3.104, 16.663], [7.523, 8.014, 19.433], [7.309, 9.029, 23.568], [9.059, 10.143, 23.853], [7.312, 6.31, 23.368], [9.06, 1.009, 25.326], [1.976, 5.098, 21.728], [0.325, 6.447, 21.247], [5.562, 10.147, 23.856], [7.319, 3.78, 23.56], [2.064, 3.45, 25.369], [0.305, 1.259, 21.242], [4.531, 2.302, 19.947], [3.944, 1.487, 18.182], [0.289, 7.84, 19.574], [0.315, 6.311, 23.366], [5.567, 4.897, 23.844], [5.563, 1.012, 25.332], [0.311, 7.554, 24.956], [9.06, 7.609, 21.519], [3.813, 7.555, 24.956], [7.357, 2.665, 19.81], [9.059, 8.698, 25.38], [9.138, 5.091, 21.759], [9.035, 3.798, 20.221], [2.072, 7.616, 21.475], [7.281, 6.56, 21.151], [0.313, 2.307, 24.95], [2.062, 6.255, 25.322], [3.817, 3.779, 23.558], [2.063, 1.008, 25.323], [0.311, 1.06, 23.367], [5.384, 2.834, 17.258], [7.432, 1.126, 21.144], [7.309, 7.554, 24.957], [5.498, 7.611, 20.837], [1.93, 3.844, 19.943], [2.062, 10.142, 23.851], [5.537, 8.551, 18.892], [3.819, 6.462, 21.204], [3.472, 5.239, 19.681], [9.059, 10.323, 21.739], [2.503, 2.994, 18.208], [7.932, 10.609, 19.5], [3.82, 1.06, 23.369], [2.062, 8.698, 25.379], [3.715, 1.064, 21.257], [2.098, 2.363, 21.342], [7.31, 1.06, 23.37], [0.315, 3.78, 23.556], [5.56, 8.701, 25.385], [2.066, 4.894, 23.844], [9.063, 6.257, 25.324], [5.565, 3.454, 25.371], [7.096, 2.57, 12.088], [6.346, 7.495, 15.227], [8.359, 3.172, 14.44], [5.32, 10.419, 18.148], [10.099, 10.53, 12.947], [5.569, 7.327, 17.41], [4.382, 3.969, 14.992], [3.068, 6.163, 17.169], [9.376, 5.992, 17.424], [5.316, 4.644, 12.994], [1.598, 3.738, 15.075], [2.959, 0.266, 19.439], [6.98, 3.836, 9.918], [3.263, 9.44, 14.953], [0.274, 10.354, 19.74], [6.062, 9.756, 15.215], [5.648, 4.312, 19.207], [3.526, 8.102, 19.286], [7.424, 1.455, 17.557], [8.185, 0.674, 14.346], [0.441, 1.335, 17.367]]}, "run_times": ["melt and quench of 2 cells with the learned potential PET-MAD, 64 runs (165 atoms): 2,137 to 5,387 s each on 4 vCPUs (AMD EPYC, Intel Xeon).", "r²SCAN relaxation, 121 runs (165 atoms): 129 to 1,321 s each on 16 vCPUs (AMD EPYC, Intel Xeon).", "HSE06 single point, 4 runs (165 atoms): 450 to 978 s each on 16 vCPUs (AMD EPYC, Intel Xeon)."]}